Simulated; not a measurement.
{"formula": "Tl4InBr7", "space_group": "C2/m", "property": "band gap", "method": {"name": "HSE06, without phonons or spin–orbit coupling, but for the values that name the coupling", "program": "dft", "known_error": "In our tests on 150 semiconductors to which it gave 1 to 4 eV, HSE06 missed the measured gap by 0.3 eV on average, and was up to about 1 eV too narrow in ionic ones."}, "notes": ["HSE06's band edges were sought on its k-mesh, at points where the ground state's bands lie at or near their edges, and where its own levels pointed to a narrower gap. So a place that symmetry doesn't fix is usually taken from those bands, and is only rough.", "The change that spin–orbit coupling makes to the gap is from HSE06 made self-consistent with it.", "In our tests on five halides of Tl or Pb, HSE06's gap with the coupling was 0.4 to 1.0 eV narrower than the measured one.", "Coordinates of k are in the reciprocal axes of the conventional cell."], "caution": "The crystal's structure or ground state is in some doubt; see the notes after the results.", "values": {"band_gap_eV": 2.65, "gap_type": "indirect, but nearly direct", "valence_top_at": "near k = (0.2, 0, 0.12)", "conduction_bottom_at": "Γ", "least_direct_gap_eV": 2.66, "least_direct_gap_at": "Γ", "band_gap_with_spin_orbit_eV": 2.61, "least_direct_gap_with_spin_orbit_eV": 2.63}, "structure": {"cell": {"a": 15.652, "b": 5.52, "c": 10.917, "beta": 119.58}, "sites": [["Tl", "4i", 0.273, 0, 0.6814], ["Tl", "4i", 0.4295, 0, 0.2452], ["In", "2a", 0, 0, 0], ["Br", "2b", 0, 0.5, 0], ["Br", "4i", 0.068, 0, 0.2749], ["Br", "4i", 0.1785, 0, 1.0361], ["Br", "4i", 0.3548, 0, 0.4665]], "relaxed_in": "r²SCAN+rVV10", "starting_structure": "a calculated one from the Alexandria database"}, "ground_state": {"method": "r²SCAN+rVV10", "program": "dft", "energy_above_hull_meV_per_atom": 55, "band_gap_eV": 2.16, "band_gap_with_spin_orbit_eV": 2.13, "magnetic_order": "none"}, "notes_on_the_results": {"notes": ["At their nearest, the two edges' k-points lie 0.15 Å⁻¹ apart.", "The remaining notes are on the crystal's structure and ground state.", "The crystal's relaxation moved far from the starting structure."]}, "run_times": {"this_property": ["HSE06 single point with band energies, 2 runs (12 atoms): 12 s (12 k-points, bands at 1 k-point) and 23 s (30 k-points, bands at 5 k-points) on 16 vCPUs (Intel Xeon).", "HSE06+SOC single point with band energies (12 atoms, 12 k-points, bands at 1 k-point): 77 s on 16 vCPUs (Intel Xeon).", "Together these used 30 vCPU-minutes."]}}